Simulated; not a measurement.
{"formula": "Mn3Se2S2", "space_group": "P-1", "property": "magnetic moments under pressure", "method": {"name": "r²SCAN, from cells of slightly less and more volume with the shape and atoms relaxed, at 0 K", "program": "dft", "known_error": "In our tests of r²SCAN on three strongly magnetic metals, the net moment's fall with pressure was within 12% of the measured one in two of them, but three times too small in YFe₂, and in 29 crystals whose d ln m/d ln V was 1 or more, another meta-GGA found no magnetic order in half, and typically differed by a factor of two in the rest."}, "notes": ["r²SCAN can give V, Cr or Mn moments that are too large, or that the real metal lacks, and may then make it far too soft. In one test, on ten metals in which a third or more of the atoms were of those elements and had at least 1 μB, three bulk moduli were 24 to 43% below the measured ones, and the rest within 18%.", "The remaining notes are on the crystal's structure and ground state.", "Without a U, r²SCAN can turn an insulating sulfide or selenide with moments into a metal, as r²SCAN did GaV₄S₈ in our tests, though most such metals had no gap in HSE06 either.", "r²SCAN can give a metal moments that are too large, or that the real one lacks, and can choose the wrong order.", "r²SCAN's large moments on Mn made several metals' volumes over 5% too large in our tests."], "caution": "The crystal's structure or ground state is in some doubt; see the notes after the results.", "structure": {"cell": {"a": 3.787, "b": 6.251, "c": 6.726, "alpha": 63.13, "beta": 76.13, "gamma": 84.76}, "sites": [["Mn", "1a", 0, 0, 0], ["Mn", "2i", 0.3001, 0.3073, 0.4595], ["Se", "2i", 0.3843, 0.037, 0.2654], ["S", "2i", 0.1189, 0.4407, 0.7459]], "relaxed_in": "r²SCAN", "starting_structure": "a calculated one from the Alexandria database"}, "values": {"log_moment_slope_with_log_volume": 0.28, "hydrostatic_bulk_modulus_GPa": 45.8}, "ground_state": {"method": "r²SCAN", "program": "dft", "energy_above_hull_meV_per_atom": 51, "magnetic_order": "antiferromagnetic"}, "notes_on_the_results": {"notes": ["With 2% less and more volume (steps of 0.02 in ln V), and the shape and atoms relaxed, in the same magnetic order, the pressure changes by +0.95 and −0.88 GPa, which is a bulk modulus of 45.8 GPa. Each 1% of volume changes a by 0.43%, b by 0.18% and c by 0.35%, and the angles too.", "The integral of the spin density's size, which is 1.88 μB per atom, changes by −0.59% when squeezed and by +0.54% when stretched, so d ln m/d ln V is 0.28.", "The remaining notes are on the crystal's structure and ground state.", "The crystal's relaxation began in space group C2/m with 7 atoms in the primitive cell, and didn't keep that symmetry.", "Against the structure on which the magnetic orders were first compared, the lowest one's relaxation strains the crystal by up to 7.9% and shifts atoms by up to 0.13 Å."]}, "run_times": {"this_property": ["r²SCAN relaxation in a fixed cell, 9 runs (14 atoms, 336 k-points, spin-polarised): from 32 s (2 steps) to 2.5 min (5 steps) on 16 vCPUs, summing to 10 min."]}}